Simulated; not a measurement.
{"formula": "CoGa3", "space_group": "P4_2/mnm", "property": "dilute substitutional solute", "of": {"solute": "Sn"}, "method": {"name": "r²SCAN supercell, relaxed in a fixed cell and corrected for its strain", "program": "dft", "known_error": "In pure non-magnetic metals, plain r²SCAN missed 22 measured heats of solution by 0.13 eV on average and up to 0.5, 32 changes of volume by 0.6 Å³ and up to 3.8, with transition metals' the worst, and 18 bindings with a vacancy by 0.07 eV and up to 0.2, and all three heats at saturation were 0.3 to 0.7 eV too high; no compound was checked."}, "notes": ["One atom of Sn took the place of one of Ga or Co in a supercell of 64 atoms that repeats every 10.8 Å, and the atoms were relaxed in the fixed cell. Each of three unlike sites was calculated.", "An element's sites are numbered in the order in which the structure lists them."], "caution": "Some of these results are doubtful; see the notes after them.", "structure": {"cell": {"a": 6.179, "c": 6.404}, "sites": [["Co", "4f", 0.1561, 0.1561, 0], ["Ga", "4c", 0, 0.5, 0], ["Ga", "8j", 0.3481, 0.3481, 0.2578]], "relaxed_in": "r²SCAN", "starting_structure": "a measured one from the Crystallography Open Database"}, "values": {"replaces": "Ga", "site": ["Ga", "8j", 0.3481, 0.3481, 0.2578], "heat_of_solution_from_its_element_eV": 0.6, "chemical_potential_of_the_replaced_atom_for_that_heat_from_its_element_eV": -0.14, "heat_of_solution_at_saturation_eV": 0.6, "change_of_volume_Å3_per_solute_atom": 4.3}, "ground_state": {"method": "r²SCAN", "program": "dft", "energy_above_hull_meV_per_atom": 0, "magnetic_order": "none"}, "notes_on_the_results": {"notes": ["Its heat of solution on Ga2 is 0.60 eV, counted from grey Sn (space group Fd-3m). That is for the growth of the host that favours the solute most, with a chemical potential, counted from the element at 0 K, of −0.14 eV for Ga, in equilibrium with solid CoGa₂ (structure by analogy). The heat would be 0.99 eV on Ga1 and 2.77 eV on Co, in the growth that favours each. So those differences needn't be site preferences. The Sn prefers the site of Ga2 to that of Co by 2.58 eV where the host is grown poorest in Ga, and the site of Ga2 to that of Co by 2.03 eV where it is poorest in Co. None of the compounds of Sn that were calculated would form first in that growth, so the heat at saturation is the same. The higher the heat at saturation, the less dissolves. r²SCAN puts grey tin about 0.1 eV too low beside the metal, which raises a heat that is counted from it.", "With the Sn on Ga2, relaxing moves the nearest atoms: 3 Co by 0.05 Å outwards on average; 3 Ga by between 0.08 Å inwards and 0.39 Å outwards. The Sn ends 0.61 Å off the site, and as nearest neighbours has 3 Co at 2.50 to 2.62 Å and 3 Ga at 2.75 to 2.98 Å. By the cell's stress and the host's bulk modulus, each atom of Sn would swell the crystal by 4.3 Å³, or 28% of a mean atom's volume. This state has no moments, and no run started with one on the solute.", "On Ga1 the Sn would change the volume by +6.7 Å³, and has 2 Co at 2.42 Å.", "With the Sn on Co, a check fails. Of the 26 atoms over 5.0 Å away, it moves 1 by more than the 0.5 Å that is allowed. The largest such move is Ga's 0.51 Å, so the supercell may be too small for it, or the crystal unstable. That bears only on a much dearer site's figure.", "No site between the atoms was calculated. Each cell was relaxed again after the Sn had been pushed 0.3 Å off its place, so that no symmetry could hold it. That lowered the cell's energy by 0.69 eV for the lone Sn on Co, and the results above are for that form. A lower form may still have been missed. Zero-point motion and the entropy of vibrations are left out."]}, "run_times": {"this_property": ["Choice of a supercell: 2 s on 16 vCPUs (AMD EPYC).", "r²SCAN single point, 11 runs: from 13 s (16 atoms, 768 k-points) to 6.9 min (64 atoms, 192 k-points) on 16 vCPUs (AMD EPYC), summing to 26 min.", "r²SCAN relaxation in a fixed cell, 10 runs (64 atoms, 3×3×3 k-mesh): from 40 s (4 steps) to 3.9 min (10 steps) on 16 vCPUs (AMD EPYC), summing to 20 min.", "Together these used 12 vCPU-hours.", "Its runs, timed or not, include those on the perfect crystal, but not any shared ones behind its elements' energies and its competing phases."]}}